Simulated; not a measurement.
{"formula": "ScTiGa2", "space_group": "P4/mmm", "property": "altermagnetism and spin splitting", "method": {"name": "r²SCAN", "program": "dft", "known_error": "Its classing of a given order agreed with a second analysis for all 137 antiferromagnets in our tests, so it is as sure as the calculated order and structure."}, "notes": ["The remaining notes are on the crystal's structure and ground state.", "r²SCAN can give a metal moments that are too large, or that the real one lacks, and can choose the wrong order."], "values": {"is_altermagnet": false, "largest_spin_moment_within_a_sphere_μB": 1.23}, "structure": {"cell": {"a": 4.094, "c": 4.1}, "sites": [["Sc", "1a", 0, 0, 0], ["Ti", "1c", 0.5, 0.5, 0], ["Ga", "2e", 0, 0.5, 0.5]], "relaxed_in": "r²SCAN", "starting_structure": "a calculated one from the Alexandria database"}, "ground_state": {"method": "r²SCAN", "program": "dft", "energy_above_hull_meV_per_atom": 48, "magnetic_order": "antiferromagnetic"}, "notes_on_the_results": {"notes": ["In the calculated order, spins are opposed in 1/3 of the Ti–Ti pairs at 4.10 Å and in 2/3 at 5.79 Å. The real crystal's pattern can be another.", "It isn't an altermagnet, since a translation takes one spin's atoms to the other's, which makes the two spins' bands the same at every k-point. None of the orders that were searched is one."]}}